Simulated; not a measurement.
{"formula": "NaPdF4", "space_group": "P2_1/c", "property": "effective masses", "method": {"name": "r²SCAN without spin–orbit coupling or phonons, as the bare bands' conductivity masses, averaged over each edge's carriers at 300 K", "program": "The DFT code and BoltzTraP2 26.3.1", "known_error": "We have no test on magnets or on bands as narrow as its holes', whose masses depend strongly on the functional, and whose real carriers often hop as small polarons."}, "notes": ["A carrier's mass is the harmonic mean over directions.", "The distance to the next band is the least at one k-point, among the states within 0.1 eV of the edge.", "The moments are held in their order, which a real crystal may have lost at 300 K. Another order, even of nearly the same energy, can halve or double a heavy mass.", "Values are capped at 50 mₑ. A heavier mass is only rough, and the interpolation's noise can make it far too light.", "Coordinates of k are in the reciprocal axes of the conventional cell.", "The remaining notes are on the crystal's structure and ground state.", "r²SCAN can choose the wrong magnetic order, or give one to a crystal that really has none."], "caution": "Some of these results are doubtful; see the notes after them.", "values": {"electron_mass_mₑ": 2.2, "electron_masses_by_direction_mₑ": {"at 2° from c": 1.3, "along b": 2.0, "at 2° from the normal to the bc plane": 11}, "electron_density_of_states_mass_mₑ": 3.4, "effective_density_of_conduction_states_at_300_K_per_cm3": 1.6e+20, "conduction_bottom_at": "zone-boundary point k = (0.5, 0.5, −0.5)", "distance_to_the_next_conduction_band_of_its_spin_eV": 1.03, "hole_mass_mₑ": 4.4, "hole_masses_by_direction_mₑ": {"along b": 2.5, "at 2° from c": 3.8, "at 2° from the normal to the bc plane": "over 50"}, "hole_density_of_states_mass_mₑ": 6.4, "effective_density_of_valence_states_at_300_K_per_cm3": 4e+20, "valence_top_at": "zone-boundary point k = (0.5, 0.5, 0)", "distance_to_the_next_valence_band_of_its_spin_eV": 0.56}, "structure": {"cell": {"a": 5.89, "b": 4.936, "c": 5.946, "beta": 109.65}, "sites": [["Na", "2a", 0, 0, 0], ["Pd", "2d", 0.5, 0, 0.5], ["F", "4e", 0.1879, 0.1706, 0.3727], ["F", "4e", 0.3624, 0.7363, 0.673]], "relaxed_in": "r²SCAN", "starting_structure": "a calculated one from the Open Quantum Materials Database"}, "ground_state": {"method": "r²SCAN", "program": "dft", "energy_above_hull_meV_per_atom": 11, "magnetic_order": "antiferromagnetic"}, "notes_on_the_results": {"notes": ["Holes, whose edge lies at the zone-boundary point k = (0.5, 0.5, 0): 2.52 mₑ along b, 3.79 at 2° from c and 63 at 2° from the normal to the bc plane, with a harmonic mean of 4.43. Their density-of-states mass, with all bands and valleys, is 6.37 mₑ. At the edge's own wavevector, the next band of its spin lies 0.66 eV lower. Among the states within 0.1 eV of the edge, that vertical distance falls to about 0.56 eV.", "The gap of these bands, 0.94 eV, is well under HSE06's, 2.58, so their edges may be other states than the real ones, or have other shapes.", "The remaining notes are on the crystal's structure and ground state.", "Without a U, the gap in r²SCAN of a compound with moments on an open d shell can be several times too narrow."]}, "run_times": {"this_property": ["r²SCAN single point with band energies, 5 runs (12 atoms, 240 k-points, spin-polarised): from 29 s (bands at 263 k-points) to 75 s (bands at 320 k-points) on 16 vCPUs (Intel Xeon), summing to 4.0 min.", "BoltzTraP2, band interpolation and Boltzmann transport (12 atoms, 4 bands, 691 irreducible k-points): 10 s on 4 vCPUs (Intel Xeon).", "Together these used 64 vCPU-minutes."]}}